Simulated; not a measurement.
{"formula": "Sr2CaRh4As3", "space_group": "P-4m2", "property": "optical response and colour of a metal", "method": {"name": "r²SCAN", "program": "dft", "known_error": "In our tests on 21 metals, its reflectance near 633 nm missed the measured one by 4 percentage points in the median, but by 19 to 28 in copper, TiN and AuAl₂, and in an earlier test by 38 in VN."}, "notes": ["The spectrum is that of independent particles, without local fields or spin–orbit coupling. The free electrons' damping isn't calculated, but taken as 0.1 eV. The transitions between bands are smeared by 0.1 eV, and their lifetimes, which would smooth peaks and dips, are left out.", "A reflectance is a flat surface's at normal incidence, and the colour is that of its mirror reflection in daylight. They and ε are means over polarisations. The film is free-standing and has that mean ε, and the sunlight is AM1.5G. The sphere is far smaller than the wavelength, and a value for a range is a mean over photon energy. The dip is the lowest clear local minimum from 390 to 750 nm, and its place is only rough.", "The lowest plasmon is taken as the first energy at which ε₁ rises through zero with an ε₂ under 2, or under 5 if that zero is sharp. The strongest peak of energy loss can lie far higher. Over 8 eV ε₁ often grazes zero, so the plasmon can be many eV wide, and another zero could have counted. Its energy hasn't been tested against measurement."], "structure": {"cell": {"a": 4.214, "c": 11.014}, "sites": [["Sr", "2g", 0, 0.5, 0.2595], ["Ca", "1a", 0, 0, 0], ["Rh", "1c", 0.5, 0.5, 0.5], ["Rh", "1d", 0, 0, 0.5], ["Rh", "2g", 0, 0.5, 0.8416], ["As", "1b", 0.5, 0.5, 0], ["As", "2g", 0, 0.5, 0.6243]], "relaxed_in": "r²SCAN", "starting_structure": "a calculated one from the Alexandria database"}, "values": {"unscreened_plasma_energy_of_free_electrons_eV": 2.59, "least_unscreened_plasma_energy_over_polarisations_eV": 2.41, "polarisation_of_plasmon_and_onset": "along c", "lowest_plasmon_eV": 14.48, "interband_onset_eV": null, "reflectance_percent": {"450 nm": 41, "550 nm": 47, "633 nm": 46, "650 nm": 45}, "permittivity_at_633_nm": {"ε1": 4.0, "ε2": 15}, "dip_in_reflectance": {"wavelength_nm": 420, "reflectance_percent": 40}, "interband_ε2": {"0.5 eV": 41, "0.75 eV": 38, "1 eV": 31, "1.25 eV": 20, "1.5 eV": 14, "2 eV": 15, "3 eV": 11, "5 eV": 5.3}, "colour_CIELAB": {"L*": 74, "a*": -1, "b*": 6, "C*": 7}, "sunlight_absorbed_by_an_opaque_piece_percent": 51, "daylight_through_a_10_nm_film_percent": 33, "width_of_hyperbolic_range_eV": 0.0, "absorption_of_a_small_sphere_in_water_um2_per_um3": {"400 to 700 nm": 17, "700 to 1350 nm": 6.7}, "mean_interband_ε2_from_800_to_2500_nm": 28}, "ground_state": {"method": "r²SCAN", "program": "dft", "energy_above_hull_meV_per_atom": 87, "magnetic_order": "none"}, "notes_on_the_results": {"notes": ["The free electrons' plasma energy is 2.59 eV (2.4 across c and 2.9 along c). The plasmon is given for light polarised along c, where the crystal conducts best. That polarisation's ε₁ first rises through zero at 0.33 eV, but with an ε₂ of 84 that is too damped to count as a plasmon. The lowest zero that is sharp, or has little loss, is the plasmon at 14.48 eV.", "For light polarised along c, the ε₂ of the transitions between bands is already over 1 at 0.3 eV, the lowest energy that is looked at, so no onset is given. A clear window, in which it stays under 1 just above the plasmon, is looked for only where the plasmon lies under 5 eV.", "At 633 nm, by axis, ε is 8.6 + 12i across c and −5.1 + 20i along c. Depending on the polarisation, it reflects 40% across c and 59% along c, a contrast of 19 points.", "Between 0.5 and 5 eV, a small sphere of it in water absorbs with its most prominent peak at 4.96 eV, where its cross-section for each volume is 59 μm² per μm³ and ε is 0.89 + 4.4i. The sphere's plasmon needs ε₁ near −3.5 and a small ε₂.", "From 1.00 eV to 2.79 eV, ε₁ is negative for one polarisation and positive for another, and that is the widest of several such stretches. But to count as hyperbolic it has to be larger in size than ε₂ in both, and no such range is 0.05 eV wide. Within that stretch it comes nearest at 1.52 eV, where ε is 6.4 + 11i across c and −12 + 20i along c."]}, "run_times": {"this_property": ["r²SCAN single point with independent-particle optics (10 atoms, 300 k-points, 75-point k-mesh for the optics, 165 bands, k·p interpolation between the k-points): 80 s on 4 vCPUs (AMD EPYC)."]}}